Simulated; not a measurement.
{"formula": "Ag2(NO3)Br", "space_group": "Pnma", "property": "orbital make-up of the electronic states", "method": {"name": "r²SCAN, with Löwdin's projections of the states", "program": "our DFT code", "known_error": "In our tests on 61 crystals, our DFT code and VASP agreed within 0.05 eV on a centre and 1 point on a share nine times in ten, but another choice of orbitals often changes a share by 10 to 60% of itself, and typically moves a centre by 0.1 eV, or by 0.3 for an early metal's d and 0.7 for a metal's p."}, "notes": ["Our DFT code projects the states on free atoms' orbitals, made orthogonal by Löwdin's method, and our own script averages over energy, so counts and shares are approximate.", "A shell's centre is the mean energy of the middle 80% of its filled states, over all its element's atoms, and its marks are the means around their 10% and 90% points. Its count includes its share of the bonds, so a formally empty shell has one too.", "What a shell has below the lowest energy that is counted, as in the 2s bands of N, O and F, is left out, so its count can be short.", "Energies are from the valence-band top, and states are counted down to −12 eV. A shell may have gaps between its marks, so its centre is a mean and needn't be a level. Weight in a distant band can pull a mark far out, and the centre too.", "The shares of the highest filled and the lowest empty state are means over any states that are degenerate with them. Those within 0.3 eV can differ, since a flatter band nearby can outweigh that state.", "These states are calculated without spin–orbit coupling, which would split Br 4p.", "The remaining notes are on the crystal's structure and ground state.", "r²SCAN puts Cu's and Ag's filled d levels too high, so such a compound's gap is typically 0.8 to 1.5 eV too narrow, and can close."], "caution": "Some of these results are doubtful; see the notes after them.", "values": {"filled_shells": {"Ag 4d": {"electrons_per_atom": 9.9, "centre_eV": -2.02, "lower_mark_eV": -3.6, "upper_mark_eV": -0.9}, "N 2p": {"electrons_per_atom": 1.8, "centre_eV": -8.91, "lower_mark_eV": -9.2, "upper_mark_eV": -8.0}, "Br 4p": {"electrons_per_atom": 5.5, "centre_eV": -2.83, "lower_mark_eV": -4.4, "upper_mark_eV": -0.5}, "O 2p": {"electrons_per_atom": 4.5, "centre_eV": -4.44, "lower_mark_eV": -9.4, "upper_mark_eV": -1.2}}, "shares_within_0.3_eV_of_the_valence_band_top_percent": {"Ag 4d": 49, "Br 4p": 34, "O 2p": 13, "the rest": 3}, "shares_within_0.3_eV_of_the_conduction_band_bottom_percent": {"O 2p": 29, "N 2p": 23, "Br 4p": 2, "Ag 4d": 2, "the rest": 44}, "shares_of_the_highest_filled_state_percent": {"Ag 4d": 48, "Br 4p": 35, "O 2p": 13, "the rest": 3}, "shares_of_the_lowest_empty_state_percent": {"O 2p": 31, "N 2p": 25, "Ag 4d": 1, "Br 4p": 1, "the rest": 43}}, "structure": {"cell": {"a": 6.734, "b": 5.08, "c": 13.001}, "sites": [["Ag", "4c", 0.1399, 0.25, 0.2486], ["Ag", "4c", 0.2599, 0.25, 0.9733], ["N", "4c", 0.1456, 0.25, 0.6489], ["Br", "4c", 0.3885, 0.25, 0.4105], ["O", "4c", 0.2882, 0.25, 0.7102], ["O", "8d", 0.0719, 0.0363, 0.6178]], "relaxed_in": "r²SCAN", "starting_structure": "a measured one from the Crystallography Open Database"}, "ground_state": {"method": "r²SCAN", "program": "our DFT code", "energy_above_hull_meV_per_atom": 0, "magnetic_order": "none"}, "notes_on_the_results": {"notes": ["The rest of the states lies in shells that aren't named, such as most elements' outer s, or in no orbital, as between the atoms. At the conduction-band bottom it is so large that the named shells are a poor description. Most metals' empty p shells aren't projected on, so their neighbours' counts and shares take in part of that weight."]}, "run_times": {"this_property": ["Our DFT code, r²SCAN single point with density of states (28 atoms, 60 k-points, 495-point k-mesh for the density of states): 47 s on 16 vCPUs (AMD EPYC)."]}}